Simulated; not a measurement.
{"formula": "BiMg2O2(PO4)", "space_group": "Pnma", "property": "point defect", "of": {"defect": "Pb on Bi's site"}, "method": {"name": "HSE06 supercell at one k-point, with the atoms held where r²SCAN left them after a search in PBEsol, and corrected for its size", "program": "VASP 6.6.1, with our DFT code for the band gap and the permittivities, and pydefect 0.10.1 for the correction", "known_error": "Only two deep acceptors' levels were checked, which were 0.06 and 0.13 eV deeper than measured; it binds localised holes less deeply than our study in r²SCAN, by up to 2 eV in the widest gaps."}, "notes": ["Charges from +1 to −1 were calculated, in a supercell of 80 atoms whose images lie 9.4 Å apart. There, at one mean-value k-point, away from Γ, VASP relaxed eight defect structures with PBEsol, and then, with r²SCAN, the best at each charge that the defect held. A relaxation stops, often at its first step in the second functional, once it is predicted to gain under 4 meV more in the first or 8 meV in the second, and that gain is counted. One that runs out of steps may have up to 50 meV left. The size correction (after Kumagai and Oba) uses a static permittivity of 7.6 to 16.2 by axis.", "Spin–orbit coupling is left out, and could move a level in the 6p shell of Pb by half an eV or more, though hardly one in its 6s shell.", "Only the nearest neighbours are listed, so longer bonds may be left out.", "The remaining notes are on the crystal's structure and ground state.", "With spin–orbit coupling a gap in r²SCAN is usually too narrow, so it needn't be nearer the real one than the gap without."], "caution": "Some of these results are doubtful; see the notes after them.", "structure": {"cell": {"a": 11.901, "b": 5.286, "c": 7.808}, "sites": [["Bi", "4c", 0.0971, 0.25, 0.0088], ["Mg", "4c", 0.4011, 0.25, 0.1906], ["Mg", "4c", 0.4058, 0.25, 0.7984], ["P", "4c", 0.1983, 0.25, 0.4823], ["O", "4c", 0.2551, 0.25, 0.3068], ["O", "4c", 0.284, 0.25, 0.6274], ["O", "8d", 0.0045, 0.5019, 0.8281], ["O", "8d", 0.1245, 0.0077, 0.4946]], "relaxed_in": "r²SCAN", "starting_structure": "a calculated one from the Materials Project"}, "values": {"host_band_gap_eV": 5.08, "stable_charges": [1, 0, -1], "transition_levels": [{"charges": "+1/0", "above_valence_band_eV": 0.91, "below_conduction_band_eV": 4.17}, {"charges": "0/-1", "above_valence_band_eV": 1.45, "below_conduction_band_eV": 3.63}]}, "ground_state": {"method": "r²SCAN", "program": "our DFT code", "energy_above_hull_meV_per_atom": 0, "magnetic_order": "none"}, "notes_on_the_results": {"notes": ["VASP then ran HSE06 on four of the defect's structures and on the perfect cell, with the atoms held. Those are the states that were stable in r²SCAN or might become so, and the hybrid hasn't tested any other charge. The valence-band top is the perfect cell's highest level, moved by r²SCAN's step from its k-point to the true top, and the gap of 5.1 eV is HSE06's by our DFT code. These values leave out spin–orbit coupling, which narrows the ground state's gap by 0.45 eV.", "As the Fermi level rises through the gap, the defect's charge goes from +1 to 0, then −1. (+1/0) lies 0.91 eV above the valence-band top and 4.17 eV below the conduction-band bottom. (0/−1) lies 1.45 eV above the valence-band top and 3.63 eV below the conduction-band bottom.", "Counting from the valence-band top, the study from r²SCAN's energies, in the same gap, has (+1/0) unsettled at 0.59 eV; (0/−1) at 1.72 eV. That study's energy at a charge of 0 isn't plain r²SCAN's, whose self-interaction tends to spread a carrier. The trapped hole's energy is taken from its orbital, as calculated in the same structure without that carrier.", "At a charge of −1, it has 4 O at 2.37 Å, where Bi had 4 O at 2.19 to 2.23 Å. At a charge of 0, with one unpaired electron and 64% of the atoms' spin on one Pb and two O, it has 4 O at 2.21 to 2.26 Å, where Bi had 4 O at 2.19 to 2.23 Å. At a charge of +1, it has 5 O at 2.12 to 2.58 Å, where Bi had 4 O at 2.19 to 2.23 Å, and lies 0.3 Å off the site.", "At a charge of +1, HSE06 leaves a force of 0.8 eV/Å, net of any in the perfect cell, on an atom, so that state might gain up to some tenths of an eV by relaxing. With self-interaction taken out, the study in r²SCAN traps a hole 1.72 eV from the valence-band top, at a charge of 0. Methods can differ by half an eV or more on such a carrier, even on one structure.", "In the study in r²SCAN, the last hole at a charge of +1 is bound hardly more deeply, if at all, than one that traps itself in the perfect crystal, which gains 0.78 eV with its self-interaction avoided. So it may belong or pass to the host, and that charge may not be stable. In such a compound of Bi, HSE06's gap may be too wide as well as too narrow, and the levels' depths err with it.", "The remaining notes are on the crystal's structure and ground state.", "The ground state's band edges weren't searched for again with spin–orbit coupling, so its gap with that may be too wide.", "Without spin–orbit coupling, a wide gap in r²SCAN of an oxide of Bi is typically within about 10% of the measured edge of absorption."]}, "run_times": {"this_property": ["Our DFT code, r²SCAN single point (40 atoms, 24 k-points): 18 s on 4 vCPUs (AMD EPYC).", "Our DFT code, HSE06 single point with band energies (40 atoms, 18 k-points, bands at 3 k-points): 3.0 min on 16 vCPUs (AMD EPYC).", "Our DFT code, r²SCAN single point with band energies (40 atoms, 54 k-points, bands at 4 k-points): 22 s on 16 vCPUs (Intel Xeon).", "Our DFT code, r²SCAN DFPT Γ-point phonons, permittivity and Born charges with their ground state (40 atoms, 24 k-points, further k-points of its own for the field's response): 3.3 min on 16 vCPUs (AMD EPYC).", "pydefect, finite-size charge corrections, 18 runs: 2 to 5 s each on 4 vCPUs, summing to 45 s.", "Its runs, timed or not, include those on the perfect crystal, and the semilocal search for the defect's structures."]}}